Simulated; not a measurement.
{"series": "Si(CH3)3(OC(CF3)(CHC(CF3)(O)))* → hfac* + Si(CH3)3* (hfac is hexafluoroacetylacetonate, C5HO2F6), on the clean faces of conductors", "what_changes": "the face", "about": "These values are gathered from the members' own records, and the series may have further members that aren't given here. A pair of members is compared in the methods that have both. The methods disagree on it if two put it in opposite orders, each by more than any stated margin, and it's otherwise too close to tell if one is within that margin. Signs are counted likewise. A percentage is null where the mean size is within the margin. Agreement between methods doesn't show that they're right.", "quantities": [{"quantity": "the reaction's energy, in eV", "methods_and_checks": ["Plane-wave PAW DFT. rev-vdW-DF2 made the structures and vibrations, from starts that learned potentials proposed, and r²SCAN+rVV10, optB88-vdW and RPBE are single points on those structures. optB88-vdW is close kin to rev-vdW-DF2, so their agreement shows little, and RPBE has no dispersion, so it binds large fragments too weakly. A star marks what is adsorbed. Each fragment is alone in its cell on a clean face, where a film that grows is crowded and rough. Energies are electronic, with no zero-point energy unless they say so. Against 9 binding energies of H, O and small molecules on Ru, Rh and Ir, derived from measurements, the mean absolute error was 0.33 eV (29% of the mean size) in rev-vdW-DF2, 0.49 (43%) in r²SCAN+rVV10, 0.33 (29%) in optB88-vdW and 0.29 (25%) in RPBE. In rev-vdW-DF2, all of them were too strong. RPBE's error is mostly that of NH₃ and two alkanes, which it binds too weakly or not at all. In rev-vdW-DF2, 7 differences between them of over 0.2 eV (0.61 on average) were 25% off, and 100% had the right sign. So rev-vdW-DF2 missed our pass mark (0.2 eV and 25%, with differences under 50% off and 85% right in sign). Trends between faces are barely tested. No measured case had a halogen, a precursor or a large ligand, or was on Mo or a compound."], "members": [{"member": "Cu(111)", "note": "Si(CH3)3(OC(CF3)(CHC(CF3)(O)))* is taken as it lands from the gas, with no full bond from its Si to the slab. A form with one may be much lower, and may be the one in which it lands on another face.", "rev-vdW-DF2": 0.46, "r²SCAN+rVV10": 0.57, "optB88-vdW": 0.53, "RPBE": -0.24}, {"member": "Ir(111)", "note": "Si(CH3)3(OC(CF3)(CHC(CF3)(O)))* is taken as it lands from the gas, with no full bond from its Si to the slab. A form with one may be much lower, and may be the one in which it lands on another face.", "rev-vdW-DF2": 0.01, "r²SCAN+rVV10": -0.03, "optB88-vdW": 0.09, "RPBE": -0.05}, {"member": "Ru(0001)", "note": "Si(CH3)3(OC(CF3)(CHC(CF3)(O)))* is taken as it lands from the gas, with no full bond from its Si to the slab. A form with one may be much lower, and may be the one in which it lands on another face.", "rev-vdW-DF2": -0.01, "r²SCAN+rVV10": -0.06, "optB88-vdW": 0.21, "RPBE": 0.04}], "agreement": {"margin": 0.05, "all methods but RPBE": {"on_each_member's_sign": {"agree": 1, "disagree": 1, "too_close_to_tell": 1}, "on_each_pair's_order": {"agree": 2, "disagree": 0, "too_close_to_tell": 1}}, "all methods": {"on_each_member's_sign": {"agree": 0, "disagree": 2, "too_close_to_tell": 1}, "on_each_pair's_order": {"agree": 0, "disagree": 2, "too_close_to_tell": 1}}, "r²SCAN+rVV10 against rev-vdW-DF2": {"on_each_member's_sign": {"agree": 1, "disagree": 0, "too_close_to_tell": 2}, "on_each_pair's_order": {"agree": 2, "disagree": 0, "too_close_to_tell": 1}, "mean_difference": 0.00667, "mean_absolute_difference_as_percent_of_the_mean_size": 41.7, "mean_absolute_difference_in_changes_between_members_as_percent_of_their_mean_size": 34.0}, "optB88-vdW against rev-vdW-DF2": {"on_each_member's_sign": {"agree": 1, "disagree": 0, "too_close_to_tell": 2}, "on_each_pair's_order": {"agree": 2, "disagree": 0, "too_close_to_tell": 1}, "mean_difference": 0.123, "mean_absolute_difference_as_percent_of_the_mean_size": 77.1, "mean_absolute_difference_in_changes_between_members_as_percent_of_their_mean_size": 31.9}, "RPBE against rev-vdW-DF2": {"on_each_member's_sign": {"agree": 0, "disagree": 1, "too_close_to_tell": 2}, "on_each_pair's_order": {"agree": 0, "disagree": 2, "too_close_to_tell": 1}, "mean_difference": -0.237, "mean_absolute_difference_as_percent_of_the_mean_size": 168.7, "mean_absolute_difference_in_changes_between_members_as_percent_of_their_mean_size": 159.6}}}, {"quantity": "the barrier, as the rise from the reactants to the highest of them, the top and the products, in eV", "methods_and_checks": ["Plane-wave PAW DFT. rev-vdW-DF2 made the structures and vibrations, from starts that learned potentials proposed, and r²SCAN+rVV10, optB88-vdW and RPBE are single points on those structures. optB88-vdW is close kin to rev-vdW-DF2, so their agreement shows little, and RPBE has no dispersion, so it binds large fragments too weakly. A star marks what is adsorbed. Each fragment is alone in its cell on a clean face, where a film that grows is crowded and rough. Energies are electronic, with no zero-point energy unless they say so. Against 15 barriers of small molecules on Ru, Rh, Ir and NiAl, derived from measurements (three are those of functionals that match molecular beams, one of them RPBE), the mean absolute error was 0.41 eV (46% of the mean size) in rev-vdW-DF2, 0.50 (55%) in r²SCAN+rVV10, 0.35 (39%) in optB88-vdW and 0.16 (18%) in RPBE. On average rev-vdW-DF2 put the 7 from the gas 0.56 eV (77%) too low, the 5 splittings on the surface 0.29 eV (31%) too low and the 3 recombinations 0.28 eV (22%) too high. In rev-vdW-DF2, 29 differences between them of over 0.2 eV (0.87 on average) were 58% off, and 86% had the right sign. So rev-vdW-DF2 missed our pass mark (0.2 eV and 25%, with differences under 50% off and 85% right in sign). RPBE met it. Trends between faces are barely tested. No measured case had a halogen, a precursor or a large ligand, or was on Mo or a silicide."], "members": [{"member": "Cu(111)", "note": "Si(CH3)3(OC(CF3)(CHC(CF3)(O)))* is taken as it lands from the gas, with no full bond from its Si to the slab. A form with one may be much lower, and may be the one in which it lands on another face.", "rev-vdW-DF2": 1.43, "r²SCAN+rVV10": 1.54, "optB88-vdW": 1.48, "RPBE": 1.62}, {"member": "Ir(111)", "note": "Si(CH3)3(OC(CF3)(CHC(CF3)(O)))* is taken as it lands from the gas, with no full bond from its Si to the slab. A form with one may be much lower, and may be the one in which it lands on another face.", "rev-vdW-DF2": 1.16, "r²SCAN+rVV10": 1.26, "optB88-vdW": 1.21, "RPBE": 1.34}, {"member": "Ru(0001)", "note": "Si(CH3)3(OC(CF3)(CHC(CF3)(O)))* is taken as it lands from the gas, with no full bond from its Si to the slab. A form with one may be much lower, and may be the one in which it lands on another face.", "rev-vdW-DF2": 0.92, "r²SCAN+rVV10": 0.96, "optB88-vdW": 1.1, "RPBE": 1.38}], "agreement": {"margin": 0.05, "all methods but RPBE": {"on_each_member's_sign": {"agree": 3, "disagree": 0}, "on_each_pair's_order": {"agree": 3, "disagree": 0}}, "all methods": {"on_each_member's_sign": {"agree": 3, "disagree": 0}, "on_each_pair's_order": {"agree": 2, "disagree": 0, "too_close_to_tell": 1}}, "r²SCAN+rVV10 against rev-vdW-DF2": {"on_each_member's_sign": {"agree": 3, "disagree": 0}, "on_each_pair's_order": {"agree": 3, "disagree": 0}, "mean_difference": 0.0833, "mean_absolute_difference_as_percent_of_the_mean_size": 7.1, "mean_absolute_difference_in_changes_between_members_as_percent_of_their_mean_size": 13.7}, "optB88-vdW against rev-vdW-DF2": {"on_each_member's_sign": {"agree": 3, "disagree": 0}, "on_each_pair's_order": {"agree": 3, "disagree": 0}, "mean_difference": 0.0933, "mean_absolute_difference_as_percent_of_the_mean_size": 8.0, "mean_absolute_difference_in_changes_between_members_as_percent_of_their_mean_size": 25.5}, "RPBE against rev-vdW-DF2": {"on_each_member's_sign": {"agree": 3, "disagree": 0}, "on_each_pair's_order": {"agree": 2, "disagree": 0, "too_close_to_tell": 1}, "mean_difference": 0.277, "mean_absolute_difference_as_percent_of_the_mean_size": 23.6, "mean_absolute_difference_in_changes_between_members_as_percent_of_their_mean_size": 54.9}}}]}